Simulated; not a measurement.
{"formula": "CdNi4O8", "space_group": "R-3m", "property": "magnetic ordering temperature, exchange couplings and magnons", "method": {"name": "r²SCAN+U (U = 2.4 eV on Ni) fit to collinear orders' energies, with a classical Monte Carlo", "program": "The DFT code and UppASD 6.0.2", "known_error": "On oxides and fluorides with a U it was mostly too low, and came within a quarter of the measured ordering temperature for 7 of 9 in our first test but only 1 of 11 in a second, where it gave 0.1 to 2 times the measured one, and it was far too high for a ferromagnetic iodide."}, "notes": ["These values belong to the calculated collinear order, which may well not be the real one, and another order would have others.", "The couplings are from the energies of collinear orders, with the relaxed crystal held. 6 runs were made, in cells of up to 26 atoms. The k-meshes have 60 to 64 points.", "They are fitted to E = −Σ J e·e over pairs of unit vectors, so a positive J favours parallel spins. There are 3 couplings, out to 8.5 Å, which take in those of longer bonds. They have as many terms as there are energies, so nothing tests the fit.", "The model leaves out anisotropy, which can hold a collinear order against a small gain.", "The Curie–Weiss temperature is much rougher than an ordering temperature, and can have the wrong sign where couplings compete.", "A coupling's neighbours are the number of such pairs that an atom of its first site has, on average.", "With the same couplings, quantum spins S would have mean-field and Curie–Weiss temperatures (S + 1)/S times as large as these classical ones.", "With a U the couplings and magnons may still be too strong. Classical spins order too low, which can hide that in the temperature.", "An element's sites are numbered as they come in the structure.", "The remaining notes are on the crystal's structure and ground state.", "In our tests on oxides of divalent Mn or Ni, the gap in r²SCAN with a U was mostly too narrow, by up to 1.8 eV.", "r²SCAN+U can choose the wrong magnetic order, or give one to a crystal that really has none."], "values": {"neel_temperature_K": null, "mean_field_temperature_K": null, "curie_weiss_temperature_K": -64, "model_keeps_the_order": false, "magnon_bandwidth_meV": null, "mean_spins_with_what_they_induce_μB": {"Ni1": 2.0}, "chief_couplings": [{"pair": "Ni1–Ni1", "distance_Å": 5.66, "neighbours": 6, "spins": "67% opposed", "J_meV": -2.18}, {"pair": "Ni1–Ni1", "distance_Å": 6.37, "neighbours": 6, "spins": "67% opposed", "J_meV": -0.55}, {"pair": "Ni1–Ni1", "distance_Å": 8.52, "neighbours": 6, "spins": "parallel", "J_meV": -0.01}]}, "structure": {"cell": {"a": 5.66, "c": 16.42}, "sites": [["Cd", "3a", 0, 0, 0], ["Ni", "3b", 0, 0, 0.5], ["Ni", "9d", 0.5, 0, 0.5], ["O", "6c", 0, 0, 0.2244], ["O", "18h", 0.1552, 0.8448, 0.1061]], "relaxed_in": "r²SCAN+U (U = 2.4 eV on Ni)", "starting_structure": "a calculated one, made by putting other elements into a structure from the Materials Project or the Crystallography Open Database and relaxing it with the learned potential PET-OMat"}, "ground_state": {"method": "r²SCAN+U", "program": "dft", "energy_above_hull_meV_per_atom": 53, "magnetic_order": "antiferromagnetic"}, "notes_on_the_results": {"notes": ["All of one atom's couplings add up to: Ni1 +5.37 meV. In such a sum each counts as positive where it favours this order. In the model, parallel spins lie 11 meV per spin above this order, with the structure held.", "Cooled in UppASD, the model ends in a spiral or canted state, 0.64 meV per spin below this order. That gain is 19.3% of the cooled state's energy. In that state the Ni1–Ni1 pairs at 5.66 Å that are parallel in this order have a mean cosine of −0.38, and the Ni1–Ni1 pairs at 5.66 Å that are opposed in this order have a mean cosine of −0.54.", "In a classical Monte Carlo (UppASD) the cooled state orders at 8.4 K, against 26 K in mean field. Since that state isn't the collinear order that was calculated, neither of its temperatures is given as a value. In one direction the order has next to no stiffness, so the Monte Carlo's figure depends much on the shape of the sample that was simulated, and isn't given as a value."]}, "run_times": {"this_property": ["r²SCAN+U single point, 4 runs (26 atoms, spin-polarised): from 20 s (60 k-points) to 56 s (64 k-points) on 16 vCPUs (Intel Xeon), summing to 2.1 min.", "r²SCAN+U single point, 2 runs (26 atoms, 64 k-points, spin-polarised): 48 to 53 s each on 4 vCPUs (Intel Xeon).", "UppASD, classical Heisenberg Monte Carlo temperature scan with the model's ground state (2 spins and 18 couplings per cell, supercells of some thousands of spins): 85 s on 16 vCPUs (AMD EPYC).", "Together these used 63 vCPU-minutes."]}}